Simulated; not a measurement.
{"formula": "EuOs4Sb12", "space_group": "Im-3", "property": "cell", "units": {"volume": "Å³ per atom", "a": "Å"}, "notes": ["A calculated cell leaves out zero-point and thermal expansion, unless its method names them.", "The starting structure is a calculated one from the Materials Project, with 17 atoms in the primitive cell.", "Each ground state has the lowest of a few collinear magnetic orders, which needn't be the real crystal's.", "A method without structure_from relaxed the crystal itself. Its time sums all of its runs on this crystal, with any search of magnetic orders. A method with structure_from starts from that ground state, whose runs its time leaves out, and so does one with relaxed_again_from, which then relaxes the crystal by its own method. Runs on elements and free atoms, which many crystals share, are mostly left out too. Machines differ, so like runs' times can differ severalfold. K-points are counted before symmetry."], "notes_on_several_methods": [{"methods": ["r²SCAN", "r²SCAN+D3", "r²SCAN+D4", "r²SCAN+rVV10"], "note": "r²SCAN puts Eu's filled 4f levels too high, which narrows the gap of a compound of divalent Eu or closes it, and its volume can be 5% too small. It also binds trivalent Eu too weakly, by about 0.6 eV for each Eu atom beyond its usual error, in our test against measurement."}], "calculated": {"the local density approximation": [{"method": "LDA", "program": "our DFT code", "values": {"volume": 23.28, "a": 9.251}, "magnetic_order": "ferromagnetic", "vCPU_hours": 0.57, "longest_run": "Our DFT code, LDA single point (34 atoms, 64 k-points, spin-polarised, light settings): 37 s on 16 vCPUs (AMD EPYC)"}], "GGAs": [{"method": "BLYP", "program": "our DFT code", "values": {"volume": 26.3, "a": 9.634}, "magnetic_order": "ferromagnetic", "vCPU_hours": 1.1, "longest_run": "Our DFT code, BLYP single point (34 atoms, 64 k-points, spin-polarised, light settings): 92 s on 16 vCPUs (AMD EPYC)"}, {"method": "PBE", "program": "our DFT code", "values": {"volume": 24.68, "a": 9.433}, "magnetic_order": "ferromagnetic", "vCPU_hours": 0.99, "longest_run": "Our DFT code, PBE single point (68 atoms, 32 k-points, spin-polarised, light settings): 81 s on 16 vCPUs (AMD EPYC)"}, {"method": "PBEsol", "program": "our DFT code", "notes": ["PBEsol puts Eu's filled 4f levels too high, which narrows the gap of a compound of divalent Eu or closes it, and its volume can be 10% too small."], "values": {"volume": 23.74, "a": 9.311}, "magnetic_order": "ferromagnetic", "vCPU_hours": 1.1, "longest_run": "Our DFT code, PBEsol single point (68 atoms, 32 k-points, spin-polarised, light settings): 1.7 min on 16 vCPUs (Intel Xeon)"}, {"method": "revPBE", "program": "our DFT code", "values": {"volume": 25.03, "a": 9.476}, "magnetic_order": "ferromagnetic", "vCPU_hours": 1.1, "longest_run": "Our DFT code, revPBE single point (68 atoms, 32 k-points, spin-polarised, light settings): 81 s on 16 vCPUs (AMD EPYC)"}, {"method": "RPBE", "program": "our DFT code", "values": {"volume": 25.16, "a": 9.493}, "magnetic_order": "ferromagnetic", "vCPU_hours": 1.1, "longest_run": "Our DFT code, RPBE single point (68 atoms, 32 k-points, spin-polarised, light settings): 1.8 min on 16 vCPUs (AMD EPYC)"}], "GGAs with dispersion forces": [{"method": "PBE+D3", "program": "our DFT code", "values": {"volume": 23.84, "a": 9.324}, "magnetic_order": "ferromagnetic", "vCPU_hours": 0.62, "longest_run": "Our DFT code, PBE+D3 single point (34 atoms, 64 k-points, spin-polarised, light settings): 35 s on 16 vCPUs (AMD EPYC)"}, {"method": "revPBE+D3", "program": "our DFT code", "values": {"volume": 23.46, "a": 9.274}, "magnetic_order": "ferromagnetic", "vCPU_hours": 0.69, "longest_run": "Our DFT code, revPBE+D3 single point (34 atoms, 64 k-points, spin-polarised, light settings): 51 s on 16 vCPUs (AMD EPYC)"}], "meta-GGAs": [{"method": "LAK", "program": "VASP 6.6.1", "values": {"volume": 25.42, "a": 9.525}, "magnetic_order": "ferromagnetic"}, {"method": "r²SCAN", "program": "our DFT code", "values": {"volume": 24.21, "a": 9.372}, "magnetic_order": "ferromagnetic", "vCPU_hours": 2.7, "longest_run": "Our DFT code, r²SCAN single point (68 atoms, 64 k-points, spin-polarised): 3.3 min on 16 vCPUs (AMD EPYC)"}, {"method": "r²SCAN+D3", "program": "our DFT code", "values": {"volume": 23.84, "a": 9.324}, "magnetic_order": "ferromagnetic", "vCPU_hours": 2.7, "longest_run": "Our DFT code, r²SCAN+D3 single point (68 atoms, 64 k-points, spin-polarised): 3.6 min on 16 vCPUs (AMD EPYC)"}, {"method": "r²SCAN+D4", "program": "our DFT code", "values": {"volume": 23.97, "a": 9.34}, "magnetic_order": "ferromagnetic", "vCPU_hours": 2.5, "longest_run": "Our DFT code, r²SCAN+D4 single point (68 atoms, 64 k-points, spin-polarised): 3.8 min on 16 vCPUs (AMD EPYC)"}, {"method": "r²SCAN+rVV10", "program": "our DFT code", "values": {"volume": 23.94, "a": 9.336}, "magnetic_order": "ferromagnetic", "vCPU_hours": 3.6, "longest_run": "Our DFT code, r²SCAN+rVV10 single point (68 atoms, 64 k-points, spin-polarised): 6.0 min on 16 vCPUs (AMD EPYC)"}], "hybrid functionals": [{"method": "B3LYP", "program": "our DFT code", "values": {"volume": 25.06, "a": 9.48}, "magnetic_order": "antiferromagnetic, undecided", "vCPU_hours": 15, "longest_run": "Our DFT code, B3LYP single point (34 atoms, 2×2×2 k-mesh, spin-polarised): 6.2 min on 32 vCPUs (AMD EPYC)"}, {"method": "HSE06", "program": "our DFT code", "values": {"volume": 23.77, "a": 9.315}, "magnetic_order": "antiferromagnetic", "vCPU_hours": 22, "longest_run": "Our DFT code, HSE06 single point with band energies (34 atoms, 2×2×2 k-mesh, bands at 6 k-points, spin-polarised): 14 min on 32 vCPUs (AMD EPYC)"}, {"method": "HSE06+D3", "program": "our DFT code", "values": {"volume": 22.79, "a": 9.185}, "magnetic_order": "antiferromagnetic, undecided", "vCPU_hours": 18, "longest_run": "Our DFT code, HSE06 single point with band energies (34 atoms, 2×2×2 k-mesh, bands at 5 k-points, spin-polarised): 13 min on 32 vCPUs (AMD EPYC)"}, {"method": "HSEsol", "program": "our DFT code", "values": {"volume": 23.25, "a": 9.247}, "magnetic_order": "antiferromagnetic", "vCPU_hours": 32, "longest_run": "Our DFT code, HSEsol single point with band energies (34 atoms, 2×2×2 k-mesh, bands at 6 k-points, spin-polarised): 13 min on 32 vCPUs (AMD EPYC)"}, {"method": "PBE0", "program": "our DFT code", "values": {"volume": 23.74, "a": 9.31}, "magnetic_order": "antiferromagnetic, undecided", "vCPU_hours": 14, "longest_run": "Our DFT code, PBE0 single point (34 atoms, 2×2×2 k-mesh, spin-polarised): 6.3 min on 32 vCPUs (AMD EPYC)"}, {"method": "r²SCAN0", "program": "our DFT code", "values": {"volume": 23.55, "a": 9.286}, "magnetic_order": "antiferromagnetic, undecided", "vCPU_hours": 19, "longest_run": "Our DFT code, r²SCAN0 single point (17 atoms, 2×2×2 k-mesh, spin-polarised): 6.9 min on 16 vCPUs (Intel Xeon)"}, {"method": "r²SCANh", "program": "our DFT code", "values": {"volume": 23.9, "a": 9.332}, "magnetic_order": "antiferromagnetic", "vCPU_hours": 16, "longest_run": "Our DFT code, r²SCANh single point (34 atoms, 2×2×2 k-mesh, spin-polarised): 6.3 min on 32 vCPUs (AMD EPYC)"}]}, "without_a_value": [{"methods": ["SCAN in VASP"], "why": "Our set-up doesn't run it."}, {"methods": ["AM05 in VASP", "BEEF-vdW in VASP", "vdW-DF2 in VASP", "rev-vdW-DF2 in VASP", "optB86b-vdW in VASP", "optB88-vdW in VASP", "vdW-DF-cx in VASP", "vdW-DF3-opt2 in VASP", "rVV10 in VASP", "r²SCAN in VASP"], "why": "It gave no result. The electrons did not reach self-consistency."}, {"methods": ["revTPSS in VASP"], "why": "Our set-up doesn't run it."}, {"methods": ["MS2 in VASP"], "why": "Our set-up doesn't run it."}, {"methods": ["OFR2 in VASP"], "why": "Our set-up doesn't run it."}]}